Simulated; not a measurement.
{"formula": "KNi2Te3", "space_group": "P-3m1", "property": "relaxed structure and formation energy", "method": {"name": "r²SCAN+rVV10", "program": "dft"}, "notes": ["A learned potential took the relaxation's first steps, and DFT finished it. No distortion of lower symmetry was looked for, except any that an order of spins or orbitals brings, so the crystal may be unstable against one.", "The values with spin–orbit coupling rest on a further run, with no atom moved. All the others leave it out.", "The hull is built from a list of measured and predicted phases of these elements, in the same method. Most of those were relaxed by a learned potential and then loosely by DFT, which in a few left the potential's cell as it was.", "In our tests the cohesive energies of 22 transition metals missed by 0.4 eV per atom on average, and a compound carries its elements' errors in proportion.", "A label such as Ni1 counts that element's sites, in the structure's order.", "The formation energy is relative to bcc K, ferromagnetic fcc Ni and trigonal Te.", "Without spin–orbit coupling, a narrow gap in r²SCAN+rVV10 of a compound of Sb, Te, Hg or Tl can be too wide as well as too narrow."], "caution": "Some of these results are doubtful; see the notes after them.", "values": {"formation_energy_eV_per_atom": -0.421, "energy_above_hull_meV_per_atom": 56, "cohesive_energy_eV_per_atom": 3.46, "band_gap_eV": 0.15, "gap_is_direct": false, "least_direct_gap_eV": 0.39, "density_g_per_cm3": 5.5, "volume_Å3_per_atom": 27.16, "magnetic_order": "none", "formation_energy_with_spin_orbit_eV_per_atom": -0.414, "band_gap_with_spin_orbit_eV": 0.16, "least_direct_gap_with_spin_orbit_eV": 0.31, "dimensions_of_bonding": 3, "is_polar": false, "nearest_neighbours_Å": {"Ni–Te": 2.49, "K–Ni": 3.23}, "neighbours": {"K": "3 Ni at 3.23 Å and 9 Te (3 at 3.64 and 6 at 3.94 Å) [3 more Te at 4.22 Å]", "Ni1": "6 Te at 2.56 Å [NiTe₆ octahedron, angles 82 to 98°]", "Ni2": "4 Te at 2.49 Å and 2 K at 3.23 Å [NiTe₄ square, angles 85 to 95°]", "Te": "3 Ni (2 at 2.49 and 1 at 2.56 Å) and 3 K (1 at 3.64 and 2 at 3.94 Å)"}, "shortest_distances_of_other_pairs_Å": {"Ni–Ni": 3.78}, "lowest_mixture_of_other_formulas": [{"formula": "NiTe", "space_group": "R3m", "share_of_atoms": 0.667, "formation_energy_eV_per_atom": -0.208, "structure_is_by_analogy": true}, {"formula": "K2Te2", "space_group": "Pbam", "share_of_atoms": 0.333, "formation_energy_eV_per_atom": -1.014, "structure_is_by_analogy": true}], "energy_above_that_mixture_meV_per_atom": 56}, "structure": {"cell": {"a": 7.554, "c": 6.596}, "sites": [["K", "2d", "1/3", "2/3", 0.3622], ["Ni", "1a", 0, 0, 0], ["Ni", "3e", 0.5, 0, 0], ["Te", "6i", 0.1709, 0.8291, 0.8093]], "relaxed_in": "r²SCAN+rVV10", "before_relaxation": {"source": "a calculated one from the Alexandria database", "space_group": "P-3m1", "cell": {"a": 7.675, "c": 6.865}, "sites": [["K", "2d", "1/3", "2/3", 0.3651], ["Ni", "1a", 0, 0, 0], ["Ni", "3e", 0.5, 0, 0], ["Te", "6i", 0.1717, 0.8283, 0.8195]]}}, "notes_on_the_results": {"notes": ["With a gap as narrow as this crystal's, r²SCAN+rVV10 can put the wrong valley lowest, as it does in Ge.", "Through its 6 Te, Ni1 shares edges with 6 Ni. Through its 4 Te, Ni2 shares edges with 2 Ni, and corners with 4 Ni (Ni–Te–Ni 98°). That count leaves out K.", "Another structure of this formula, one from Alexandria in space group R-3m, lies 8 meV per atom below the crystal. That structure has a formation energy of −0.429 eV per atom and 26.9 Å³ per atom, and is listed with 12 atoms in its primitive cell. On its own mesh of k-points, that structure's gap is 0.3 eV in r²SCAN+rVV10 (a full calculation, which looks between those k-points, may find it up to 1 eV narrower, or closed).", "No lower state came from starting with parallel or opposed spins.", "The band gap is indirect, from K to M. At their nearest, the two edges' k-points lie 0.28 Å⁻¹ apart. The least direct gap lies at a point near k = (0.47, 0, 0.1). Here k is in the reciprocal axes of the conventional cell.", "Spin–orbit coupling changes the gap by at most a third, and on average narrows the direct gaps by under a third of the least one, so the bands are taken not to be inverted by it."], "on_the_method": {"known_error": "On compounds with a large volume per atom in our tests, it missed measured formation enthalpies by 0.06 eV per atom and volumes by 1.7% on average. Its competing phases and elements may have used any of our builds. Put on one zero, their energies agreed within 0.13 meV per atom in nine of ten, but about one magnetic run in fifty ended in another state."}}, "run_times": {"relaxation_and_ground_state": ["The learned potential PET-OMat, first guess at the structure, which DFT may not use (12 atoms): 7 s on 4 vCPUs (Intel Xeon).", "r²SCAN+rVV10 single point, 8 runs (12 atoms): from 9 s (48 k-points, light settings) to 36 s (36 k-points, spin-polarised) on 4 vCPUs, summing to 2.3 min.", "r²SCAN+rVV10 single point, 3 runs (24 atoms, 24 k-points, spin-polarised, light settings): 18 to 28 s each on 16 vCPUs (Intel Xeon), summing to 72 s.", "r²SCAN+rVV10 relaxation (12 atoms, 80 k-points, 5 steps): 11 s on 16 vCPUs (Intel Xeon).", "r²SCAN+rVV10 single point with band energies (12 atoms, 80 k-points, bands at 53 k-points): 13 s on 16 vCPUs (Intel Xeon).", "r²SCAN+rVV10 single point with band energies, 2 runs (12 atoms, 80 k-points): 18 s (bands at 11 k-points) and 20 s (bands at 12 k-points) on 4 vCPUs (Intel Xeon).", "r²SCAN+rVV10+SOC single point with band energies, 2 runs (12 atoms, 48 k-points): 15 s (with a search for the band edges over many further k-points) and 18 s (bands at 11 k-points) on 16 vCPUs (Intel Xeon).", "Together these used 47 vCPU-minutes."]}}